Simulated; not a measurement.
{"formula": "CrPt5", "space_group": "P-62m", "property": "electric field gradients and quadrupole couplings", "method": {"name": "r²SCAN", "program": "dft", "known_error": "These runs use the DFT code's usual PAW data, as the ground state did."}, "notes": ["The gradients are for atoms at rest. Vzz is the tensor's principal value of largest size. A site's number counts its element's sites in the structure's order.", "Spin–orbit coupling is left out, which can move the gradients at and beside Pt. In our tests it moved some heavy elements' by next to nothing, and Bi's in Bi₂Se₃ by over half.", "The gradients are those of the magnetic state, whose order, uneven filling of the orbitals or slight distortion can give a site a gradient or an asymmetry that the structure's symmetry forbids. Where it makes a site's atoms differ, the largest is given.", "The remaining notes are on the crystal's structure and ground state.", "r²SCAN puts the magnetic metals Cr, Fe and Co too low in energy beside many of their compounds, so one that has been made can seem unstable, most of all where that element is among its competing phases.", "r²SCAN can give a metal moments that are too large, or that the real one lacks, and can choose the wrong order."], "caution": "Some of these results are doubtful; see the notes after them.", "values": {"sites": {"Cr": {"Vzz_1e21_V_per_m2": null}, "Pt1": {"Vzz_1e21_V_per_m2": -2.13, "asymmetry": 0.0, "Vzz_axis": "along c"}, "Pt2": {"Vzz_1e21_V_per_m2": -3.5, "asymmetry": 0.86, "Vzz_axis": "along c"}}}, "structure": {"cell": {"a": 4.755, "c": 4.631}, "sites": [["Cr", "1a", 0, 0, 0], ["Pt", "2c", "1/3", "2/3", 0], ["Pt", "3g", 0.3345, 0, 0.5]], "relaxed_in": "r²SCAN", "starting_structure": "a calculated one from the Alexandria database"}, "ground_state": {"method": "r²SCAN", "program": "dft", "energy_above_hull_meV_per_atom": 91, "magnetic_order": "antiferromagnetic"}, "notes_on_the_results": {"notes": ["In 10²¹ V/m², Vzz comes out as +0.06 (asymmetry 0.00) at Cr. That isn't given as a value, since it changes much with the k-points.", "At Pt1, a coarser mesh of k-points changes the gradient by 14%.", "At Pt2, a coarser mesh of k-points changes the gradient by 9%.", "By Löwdin's projections in the DFT code, Pt1's d orbitals hold 9.01 electrons, and dxy + dx²−y² − (dxz + dyz)/2 − dz² is −0.01, with z along the axis of Vzz; Pt2's d orbitals hold 8.96 electrons, and dxy + dx²−y² − (dxz + dyz)/2 − dz² is −0.13, with z along the axis of Vzz. These counts move charge from anions to cations, so they compare only between sites with like neighbours, and to about 0.03 electron. A positive imbalance makes Vzz more positive, but uneven p orbitals, which aren't counted, often outweigh it.", "The gradient at Pt1 and Pt2 is what is left of large parts that cancel.", "We haven't compared a gradient at Pt1 and Pt2 with measurement, so the known error doesn't cover it.", "Where the asymmetry is near 1, Vzz's sign and axis say little.", "The remaining notes are on the crystal's structure and ground state.", "The crystal lies 91 meV per atom above another structure of this formula, one from Alexandria in space group Cmmm."]}, "run_times": {"this_property": ["r²SCAN single point with electric field gradients (12 atoms, 1,372 k-points, spin-polarised): 5.5 min on 4 vCPUs (Intel Xeon).", "r²SCAN single point with electric field gradients on a coarser k-mesh as a check (12 atoms, 726 k-points, spin-polarised): 3.4 min on 4 vCPUs (Intel Xeon).", "r²SCAN single point (12 atoms, 726 k-points, spin-polarised): 35 s on 16 vCPUs (Intel Xeon).", "Together these used 45 vCPU-minutes."]}}